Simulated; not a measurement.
{"formula": "Pt4Cu3", "space_group": "R3", "property": "electric field gradients and quadrupole couplings", "method": {"name": "r²SCAN", "program": "dft", "known_error": "These runs use's own PAW data, which differ from the ground state's."}, "notes": ["The gradients are for atoms at rest. Vzz is the tensor's principal value of largest size. A coupling is the size of eQVzz/h, for the isotope's tabulated quadrupole moment Q (Stone, IAEA, INDC(NDS)-0833, 2021). A site's number counts its element's sites in the structure's order.", "Spin–orbit coupling is left out, which can move the gradients at and beside Pt. In our tests it moved some heavy elements' by next to nothing, and Bi's in Bi₂Se₃ by over half."], "caution": "Some of these results are doubtful; see the notes after them.", "values": {"sites": {"Pt1": {"Vzz_1e21_V_per_m2": -2.01, "asymmetry": 0.0, "Vzz_axis": "along c"}, "Pt2": {"Vzz_1e21_V_per_m2": 2.75, "asymmetry": 0.5, "Vzz_axis": "at 31° to its shortest bond (to Cu)"}, "Cu": {"Vzz_1e21_V_per_m2": 0.77, "asymmetry": 0.34, "isotope": "63Cu", "quadrupole_coupling_size_MHz": 4.12, "highest_NQR_line_MHz": 2.1}}}, "structure": {"cell": {"a": 7.133, "c": 6.595}, "sites": [["Pt", "3a", 0, 0, 0], ["Pt", "9b", 0.0472, 0.8088, 0.6591], ["Cu", "9b", 0.1446, 0.4316, 0.9931]], "relaxed_in": "r²SCAN", "starting_structure": "a calculated one from the Alexandria database"}, "ground_state": {"method": "r²SCAN", "program": "dft", "energy_above_hull_meV_per_atom": 38, "magnetic_order": "none"}, "notes_on_the_results": {"notes": ["By Löwdin's projections in the DFT code, Pt1's d orbitals hold 9.08 electrons, and dxy + dx²−y² − (dxz + dyz)/2 − dz² is −0.04, with z along the axis of Vzz; Pt2's d orbitals hold 9.07 electrons, and dxy + dx²−y² − (dxz + dyz)/2 − dz² is −0.06, with z along the axis of Vzz. These counts move charge from anions to cations, so they compare only between sites with like neighbours, and to about 0.03 electron. A positive imbalance makes Vzz more positive, but uneven p orbitals, which aren't counted, often outweigh it.", "The gradient at Pt1 and Pt2 is what is left of large parts that cancel.", "At Cu, a coarser mesh of k-points may change the gradient by up to a quarter, or by 0.04 × 10²¹ V/m² where it is small.", "We haven't compared a gradient at Pt1 and Pt2 with measurement, so the known error doesn't cover it."]}, "run_times": {"this_property": ["r²SCAN single point with electric field gradients (7 atoms, 4,320 k-points): 32 s on 16 vCPUs (Intel Xeon).", "r²SCAN single point with electric field gradients on a coarser k-mesh as a check (7 atoms, 2,200 k-points): 43 s on 4 vCPUs (Intel Xeon).", "r²SCAN single point (7 atoms, 1,024 k-points): 68 s on 4 vCPUs (AMD EPYC).", "Together these used 16 vCPU-minutes."]}}